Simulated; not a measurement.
{"material": "monolayer MoSSe (Se side down) on TiC(100)", "family": "contacts to monolayer semiconductors", "design": {"channel": "Se-down-MoSSe", "contact": "TiC", "face": null}, "system": "monolayer MoSSe (Se side down) on TiC(100)", "channel": "MoSSe (Se side down)", "contact": "TiC", "contact_structure": "rock salt", "contact_face": "(100)", "method": "One unstrained sheet on a slab of the contact, relaxed in r²SCAN+rVV10 by our DFT code, with 0.1 eV of Gaussian smearing, from a structure that the learned potential PET-MAD had chosen and relaxed. The free sheet's HSE06 band edges, with spin–orbit shifts from r²SCAN in VASP, are placed by the electrostatic potential at the sheet's innermost atoms. The values are the cells' weighted mean.", "check_against_measurements": {"summary": "Against published spectra of 18 monolayers on clean conductors (such as those of Bruix et al.), hole barriers were 0.20 eV off (root mean square, and 0.64 at worst), and the change from one channel to another 0.13 eV off, while three monolayer transistors' electron barriers (Xing et al. and Liu et al.) were 0.16 to 0.63 eV under the calculated ones. The change from one contact to another is much less sure: in those spectra it was 0.23 eV off, no better than predicting no change (0.20), and in devices, mostly of thicker flakes that were calculated as one sheet, it was 0.34 eV off against 0.42, a gain that rests on one laboratory's series, with only 5 of 14 large calculated changes measured at half their size or more. One more measured contact gave no result, as its relaxation didn't settle. A later comparison, with one spectrum each of MoSSe, WSSe, PtTe₂, phosphorene, arsenene and PbI₂ (such as that of Sakano et al.), was worse: their hole barriers were 0.38 eV off (0.73 for phosphorene), and a change of channel 0.41 eV, against 0.73 for predicting none. Beyond those, only the dichalcogenides of Mo and W, PtSe₂, InSe and GaSe were compared. The other properties, the metallic compounds and most of the other contacts weren't.", "properties": {"electron barrier": {"bar": "missed, with an error of 0.23 eV in a change of contact in spectra, against 0.20 for predicting no change, though it met the bar in devices and, over all the spectra, for a change of channel", "least_change_taken_as_resolved": "0.45 eV"}, "hole barrier": {"bar": "missed, with an error of 0.23 eV in a change of contact in spectra, against 0.20 for predicting no change, though it met the bar in devices and, over all the spectra, for a change of channel", "least_change_taken_as_resolved": "0.45 eV"}}, "failed": {"a barrier's change between two contacts, against spectra": "an error in a change of 0.23 eV, against a bar of 0.40 and 0.20 for predicting no change, though it beat that against devices"}}, "limits": "This is an ideal, clean and static contact to an undoped sheet, unlike a metal that is evaporated straight onto one. The free sheet's edges are moved rigidly, which leaves out the contact's screening of the gap and the mixing of their states. Barriers read from transistors can be far lower. Only pure Fe, Co and Ni have spin, and no charge density wave is looked for. The sheet can shift one thin slab's work function by up to about 0.3 eV.", "notes": ["its edges are moved with the potential at its middle, so once carriers enter a band that lies on one side, the barriers can be off by about 0.3 eV"], "definitions": "The electron barrier is the sheet's conduction edge less the Fermi level, and the hole barrier the Fermi level less its valence edge. The spacing is between the two facing planes of atoms. The work of separation parts the two without letting either relax.", "free_sheet": {"structure": "Janus 2H", "lattice_A": [3.237, 3.237], "ionisation_energy_eV": 5.588, "electron_affinity_eV": 3.641}, "values": {"electron_barrier_eV": 0.93, "hole_barrier_eV": 1.017, "work_function_of_slab_underside_eV": 4.682, "vacuum_level_change_on_adding_sheet_eV": 0.633, "rigid_work_of_separation_J_per_m2": 0.446, "spacing_between_outer_planes_A": 3.209}, "cells": [{"contact_thickness": "5 planes", "contact_strains": [0.0403, 0.001], "area_A2": 136.09, "weight": 0.5, "values": {"electron_barrier_eV": 0.964, "hole_barrier_eV": 0.983, "work_function_of_slab_underside_eV": 4.713, "vacuum_level_change_on_adding_sheet_eV": 0.636, "rigid_work_of_separation_J_per_m2": 0.446, "spacing_between_outer_planes_A": 3.21}, "largest_force_eV_per_A": 0.009, "structure_from_learned_potential": {"cell_A": [[-4.855, -8.409, 0.0], [11.328, -8.409, 0.0], [0.0, 0.0, 29.117]], "symbols": ["Mo", "S", "Se", "Mo", "S", "Se", "Mo", "S", "Se", "Mo", "S", "Se", "Mo", "S", "Se", "Mo", "S", "Se", "Mo", "S", "Se", "Mo", "S", "Se", "Mo", "S", "Se", "Mo", "S", "Se", "Mo", "S", "Se", "Mo", "S", "Se", "Mo", "S", "Se", "Mo", "S", "Se", "Mo", "S", "Se", "Ti", "Ti", "Ti", "Ti", "Ti", "Ti", "Ti", "Ti", "Ti", "Ti", "Ti", "Ti", "Ti", "Ti", "C", "C", "C", "C", "C", "C", "C", "C", "C", "C", "C", "C", "C", "C", "Ti", "Ti", "Ti", "Ti", "Ti", "Ti", "Ti", "Ti", "Ti", "Ti", "Ti", "Ti", "Ti", "Ti", "C", "C", "C", "C", "C", "C", "C", "C", "C", "C", "C", "C", "C", "C", "Ti", "Ti", "Ti", "Ti", "Ti", "Ti", "Ti", "Ti", "Ti", "Ti", "Ti", "Ti", "Ti", "Ti", "C", "C", "C", "C", "C", "C", "C", "C", "C", "C", "C", "C", "C", "C", "Ti", "Ti", "Ti", "Ti", "Ti", "Ti", "Ti", "Ti", "Ti", "Ti", "Ti", "Ti", "Ti", "Ti", "C", "C", "C", "C", "C", "C", "C", "C", "C", "C", "C", "C", "C", "C", "Ti", "Ti", "Ti", "Ti", "Ti", "Ti", "Ti", "Ti", "Ti", "Ti", "Ti", "Ti", "Ti", "Ti", "C", "C", "C", "C", "C", "C", "C", "C", "C", "C", "C", "C", "C", "C"], "positions_A": [[7.969, -23.637, 20.586], [7.972, -21.768, 22.108], [7.985, -21.781, 18.899], [6.346, -20.863, 20.558], [6.306, -18.983, 22.072], [6.348, -19.015, 18.852], [4.711, -18.064, 20.496], [4.706, -16.185, 22.029], [4.731, -16.201, 18.823], [12.816, -26.448, 20.464], [12.838, -24.588, 22.022], [12.807, -24.556, 18.817], [11.214, -23.623, 20.527], [11.247, -21.764, 22.067], [11.212, -21.74, 18.859], [9.598, -20.836, 20.566], [9.579, -18.975, 22.105], [9.576, -18.965, 18.892], [7.948, -18.063, 20.563], [7.928, -16.183, 22.087], [7.972, -16.215, 18.885], [6.338, -15.257, 20.514], [6.336, -13.367, 22.017], [6.379, -13.411, 18.8], [14.442, -23.641, 20.482], [14.472, -21.77, 22.011], [14.455, -21.767, 18.795], [12.848, -20.819, 20.505], [12.853, -18.972, 22.062], [12.801, -18.922, 18.843], [11.2, -18.036, 20.572], [11.199, -16.174, 22.117], [11.198, -16.166, 18.922], [9.571, -15.256, 20.58], [9.556, -13.366, 22.077], [9.615, -13.422, 18.868], [7.967, -12.452, 20.492], [7.939, -10.574, 22.012], [7.96, -10.591, 18.782], [16.075, -20.837, 20.459], [16.074, -18.978, 22.005], [16.038, -18.946, 18.776], [14.445, -18.019, 20.509], [14.47, -16.172, 22.076], [14.423, -16.122, 18.876], [-1.729, -9.01, 15.52], [-1.156, -6.001, 15.525], [-0.573, -2.996, 15.526], [0.008, 0.005, 15.521], [1.392, -9.618, 15.525], [1.969, -6.61, 15.525], [2.543, -3.604, 15.522], [3.921, -13.215, 15.529], [4.515, -10.217, 15.54], [5.092, -7.215, 15.52], [5.658, -4.21, 15.522], [7.046, -13.808, 15.53], [7.636, -10.81, 15.539], [8.215, -7.81, 15.522], [9.485, -9.6, 15.591], [5.201, -15.002, 15.592], [5.778, -12.007, 15.594], [6.36, -9.016, 15.59], [1.278, -1.79, 15.592], [-2.999, -7.189, 15.591], [8.894, -12.597, 15.592], [3.797, -5.414, 15.59], [-0.458, -10.818, 15.593], [0.123, -7.809, 15.589], [0.677, -4.797, 15.59], [6.925, -6.01, 15.592], [2.66, -11.421, 15.595], [3.239, -8.424, 15.588], [1.272, -1.802, 13.449], [-3.006, -7.208, 13.449], [8.901, -12.614, 13.449], [9.479, -9.61, 13.449], [-0.462, -10.812, 13.449], [0.116, -7.808, 13.449], [0.694, -4.805, 13.449], [6.936, -6.006, 13.449], [2.659, -11.412, 13.449], [3.237, -8.409, 13.449], [3.815, -5.406, 13.449], [5.202, -15.016, 13.449], [5.78, -12.013, 13.449], [6.358, -9.01, 13.449], [7.629, -10.812, 13.464], [8.207, -7.808, 13.464], [3.93, -13.214, 13.464], [4.508, -10.211, 13.464], [-0.578, -3.003, 13.464], [11.328, -8.409, 13.464], [7.051, -13.815, 13.464], [1.965, -6.607, 13.464], [2.543, -3.604, 13.464], [-1.734, -9.01, 13.464], [-1.156, -6.006, 13.464], [5.086, -7.208, 13.464], [5.664, -4.204, 13.464], [1.387, -9.61, 13.464], [-0.578, -3.003, 11.304], [-4.855, -8.409, 11.304], [7.051, -13.815, 11.304], [7.629, -10.812, 11.304], [2.543, -3.604, 11.304], [-1.734, -9.01, 11.304], [-1.156, -6.006, 11.304], [5.086, -7.208, 11.304], [5.664, -4.204, 11.304], [1.387, -9.61, 11.304], [1.965, -6.607, 11.304], [8.207, -7.808, 11.304], [3.93, -13.214, 11.304], [4.508, -10.211, 11.304], [5.78, -12.013, 11.304], [6.358, -9.01, 11.304], [6.936, -6.006, 11.304], [2.659, -11.412, 11.304], [8.901, -12.614, 11.304], [9.479, -9.61, 11.304], [5.202, -15.016, 11.304], [0.116, -7.808, 11.304], [0.694, -4.805, 11.304], [1.272, -1.802, 11.304], [-3.006, -7.208, 11.304], [3.237, -8.409, 11.304], [3.815, -5.406, 11.304], [-0.462, -10.812, 11.304], [8.901, -12.614, 9.164], [9.479, -9.61, 9.164], [5.202, -15.016, 9.164], [5.78, -12.013, 9.164], [0.694, -4.805, 9.164], [1.272, -1.802, 9.164], [-3.006, -7.208, 9.164], [3.237, -8.409, 9.164], [3.815, -5.406, 9.164], [-0.462, -10.812, 9.164], [0.116, -7.808, 9.164], [6.358, -9.01, 9.164], [6.936, -6.006, 9.164], [2.659, -11.412, 9.164], [3.93, -13.214, 9.155], [4.508, -10.211, 9.155], [5.086, -7.208, 9.155], [5.664, -4.204, 9.155], [7.051, -13.815, 9.155], [7.629, -10.812, 9.155], [8.207, -7.808, 9.155], [-1.734, -9.01, 9.155], [-1.156, -6.006, 9.155], [-0.578, -3.003, 9.155], [11.328, -8.409, 9.155], [1.387, -9.61, 9.155], [1.965, -6.607, 9.155], [2.543, -3.604, 9.155], [7.051, -13.815, 7.092], [7.629, -10.812, 7.092], [8.207, -7.808, 7.092], [3.93, -13.214, 7.092], [-1.156, -6.006, 7.092], [-0.578, -3.003, 7.092], [11.328, -8.409, 7.092], [1.387, -9.61, 7.092], [1.965, -6.607, 7.092], [2.543, -3.604, 7.092], [-1.734, -9.01, 7.092], [4.508, -10.211, 7.092], [5.086, -7.208, 7.092], [5.664, -4.204, 7.092], [6.936, -6.006, 7.0], [2.659, -11.412, 7.0], [3.237, -8.409, 7.0], [3.815, -5.406, 7.0], [5.202, -15.016, 7.0], [5.78, -12.013, 7.0], [6.358, -9.01, 7.0], [1.272, -1.802, 7.0], [-3.006, -7.208, 7.0], [8.901, -12.614, 7.0], [9.479, -9.61, 7.0], [-0.462, -10.812, 7.0], [0.116, -7.808, 7.0], [0.694, -4.805, 7.0]]}, "structure_after_dft": {"cell_A": [[-4.855, -8.409, 0.0], [11.328, -8.409, 0.0], [0.0, 0.0, 29.117]], "symbols": ["Mo", "S", "Se", "Mo", "S", "Se", "Mo", "S", "Se", "Mo", "S", "Se", "Mo", "S", "Se", "Mo", "S", "Se", "Mo", "S", "Se", "Mo", "S", "Se", "Mo", "S", "Se", "Mo", "S", "Se", "Mo", "S", "Se", "Mo", "S", "Se", "Mo", "S", "Se", "Mo", "S", "Se", "Mo", "S", "Se", "Ti", "Ti", "Ti", "Ti", "Ti", "Ti", "Ti", "Ti", "Ti", "Ti", "Ti", "Ti", "Ti", "Ti", "C", "C", "C", "C", "C", "C", "C", "C", "C", "C", "C", "C", "C", "C", "Ti", "Ti", "Ti", "Ti", "Ti", "Ti", "Ti", "Ti", "Ti", "Ti", "Ti", "Ti", "Ti", "Ti", "C", "C", "C", "C", "C", "C", "C", "C", "C", "C", "C", "C", "C", "C", "Ti", "Ti", "Ti", "Ti", "Ti", "Ti", "Ti", "Ti", "Ti", "Ti", "Ti", "Ti", "Ti", "Ti", "C", "C", "C", "C", "C", "C", "C", "C", "C", "C", "C", "C", "C", "C", "Ti", "Ti", "Ti", "Ti", "Ti", "Ti", "Ti", "Ti", "Ti", "Ti", "Ti", "Ti", "Ti", "Ti", "C", "C", "C", "C", "C", "C", "C", "C", "C", "C", "C", "C", "C", "C", "Ti", "Ti", "Ti", "Ti", "Ti", "Ti", "Ti", "Ti", "Ti", "Ti", "Ti", "Ti", "Ti", "Ti", "C", "C", "C", "C", "C", "C", "C", "C", "C", "C", "C", "C", "C", "C"], "positions_A": [[7.966, -23.64, 20.559], [7.974, -21.763, 22.064], [7.988, -21.787, 18.856], [6.347, -20.86, 20.518], [6.3, -18.976, 22.015], [6.35, -19.018, 18.792], [4.71, -18.056, 20.443], [4.705, -16.178, 21.964], [4.727, -16.192, 18.75], [12.818, -26.438, 20.414], [12.845, -24.582, 21.965], [12.794, -24.544, 18.752], [11.214, -23.62, 20.489], [11.258, -21.759, 22.017], [11.212, -21.738, 18.806], [9.601, -20.834, 20.532], [9.574, -18.972, 22.056], [9.579, -18.969, 18.839], [7.945, -18.059, 20.52], [7.92, -16.179, 22.033], [7.975, -16.213, 18.824], [6.337, -15.252, 20.461], [6.343, -13.364, 21.953], [6.389, -13.405, 18.73], [14.444, -23.634, 20.429], [14.484, -21.766, 21.948], [14.461, -21.756, 18.729], [12.854, -20.816, 20.46], [12.858, -18.972, 22.012], [12.802, -18.914, 18.791], [11.2, -18.035, 20.538], [11.193, -16.174, 22.076], [11.198, -16.169, 18.872], [9.571, -15.254, 20.54], [9.556, -13.362, 22.024], [9.625, -13.425, 18.806], [7.972, -12.45, 20.439], [7.942, -10.57, 21.948], [7.96, -10.585, 18.721], [16.084, -20.833, 20.404], [16.083, -18.977, 21.946], [16.037, -18.933, 18.72], [14.447, -18.016, 20.471], [14.475, -16.17, 22.033], [14.414, -16.12, 18.826], [-1.732, -9.008, 15.53], [-1.16, -5.995, 15.538], [-0.572, -2.992, 15.542], [0.005, 0.006, 15.528], [1.388, -9.622, 15.543], [1.97, -6.611, 15.53], [2.54, -3.601, 15.529], [3.912, -13.217, 15.546], [4.513, -10.221, 15.558], [5.096, -7.218, 15.532], [5.651, -4.212, 15.533], [7.038, -13.805, 15.549], [7.638, -10.808, 15.557], [8.216, -7.811, 15.532], [9.49, -9.601, 15.616], [5.204, -15.011, 15.615], [5.774, -12.012, 15.623], [6.364, -9.016, 15.618], [1.282, -1.792, 15.613], [-2.998, -7.195, 15.614], [8.897, -12.599, 15.62], [3.802, -5.416, 15.613], [-0.461, -10.82, 15.614], [0.121, -7.809, 15.615], [0.686, -4.796, 15.615], [6.928, -6.017, 15.614], [2.652, -11.426, 15.619], [3.239, -8.423, 15.617], [1.272, -1.802, 13.457], [-3.006, -7.208, 13.457], [8.901, -12.614, 13.457], [9.479, -9.61, 13.457], [-0.462, -10.812, 13.457], [0.116, -7.808, 13.457], [0.694, -4.805, 13.457], [6.936, -6.006, 13.457], [2.659, -11.412, 13.457], [3.237, -8.409, 13.457], [3.815, -5.406, 13.457], [5.202, -15.016, 13.457], [5.78, -12.013, 13.457], [6.358, -9.01, 13.457], [7.629, -10.812, 13.481], [8.207, -7.808, 13.481], [3.93, -13.214, 13.481], [4.508, -10.211, 13.481], [-0.578, -3.003, 13.481], [11.328, -8.409, 13.481], [7.051, -13.815, 13.481], [1.965, -6.607, 13.481], [2.543, -3.604, 13.481], [-1.734, -9.01, 13.481], [-1.156, -6.006, 13.481], [5.086, -7.208, 13.481], [5.664, -4.204, 13.481], [1.387, -9.61, 13.481], [-0.578, -3.003, 11.328], [-4.855, -8.409, 11.328], [7.051, -13.815, 11.328], [7.629, -10.812, 11.328], [2.543, -3.604, 11.328], [-1.734, -9.01, 11.328], [-1.156, -6.006, 11.328], [5.086, -7.208, 11.328], [5.664, -4.204, 11.328], [1.387, -9.61, 11.328], [1.965, -6.607, 11.328], [8.207, -7.808, 11.328], [3.93, -13.214, 11.328], [4.508, -10.211, 11.328], [5.78, -12.013, 11.326], [6.358, -9.01, 11.326], [6.936, -6.006, 11.326], [2.659, -11.412, 11.326], [8.901, -12.614, 11.326], [9.479, -9.61, 11.326], [5.202, -15.016, 11.326], [0.116, -7.808, 11.326], [0.694, -4.805, 11.326], [1.272, -1.802, 11.326], [-3.006, -7.208, 11.326], [3.237, -8.409, 11.326], [3.815, -5.406, 11.326], [-0.462, -10.812, 11.326], [8.901, -12.614, 9.199], [9.479, -9.61, 9.199], [5.202, -15.016, 9.199], [5.78, -12.013, 9.199], [0.694, -4.805, 9.199], [1.272, -1.802, 9.199], [-3.006, -7.208, 9.199], [3.237, -8.409, 9.199], [3.815, -5.406, 9.199], [-0.462, -10.812, 9.199], [0.116, -7.808, 9.199], [6.358, -9.01, 9.199], [6.936, -6.006, 9.199], [2.659, -11.412, 9.199], [3.93, -13.214, 9.175], [4.508, -10.211, 9.175], [5.086, -7.208, 9.175], [5.664, -4.204, 9.175], [7.051, -13.815, 9.175], [7.629, -10.812, 9.175], [8.207, -7.808, 9.175], [-1.734, -9.01, 9.175], [-1.156, -6.006, 9.175], [-0.578, -3.003, 9.175], [11.328, -8.409, 9.175], [1.387, -9.61, 9.175], [1.965, -6.607, 9.175], [2.543, -3.604, 9.175], [7.051, -13.815, 7.122], [7.629, -10.812, 7.122], [8.207, -7.808, 7.122], [3.93, -13.214, 7.122], [-1.156, -6.006, 7.122], [-0.578, -3.003, 7.122], [11.328, -8.409, 7.122], [1.387, -9.61, 7.122], [1.965, -6.607, 7.122], [2.543, -3.604, 7.122], [-1.734, -9.01, 7.122], [4.508, -10.211, 7.122], [5.086, -7.208, 7.122], [5.664, -4.204, 7.122], [6.936, -6.006, 7.028], [2.659, -11.412, 7.028], [3.237, -8.409, 7.028], [3.815, -5.406, 7.028], [5.202, -15.016, 7.028], [5.78, -12.013, 7.028], [6.358, -9.01, 7.028], [1.272, -1.802, 7.028], [-3.006, -7.208, 7.028], [8.901, -12.614, 7.028], [9.479, -9.61, 7.028], [-0.462, -10.812, 7.028], [0.116, -7.808, 7.028], [0.694, -4.805, 7.028]]}}, {"contact_thickness": "6 planes", "contact_strains": [0.0403, 0.001], "area_A2": 136.09, "weight": 0.5, "values": {"electron_barrier_eV": 0.897, "hole_barrier_eV": 1.051, "work_function_of_slab_underside_eV": 4.652, "vacuum_level_change_on_adding_sheet_eV": 0.629, "rigid_work_of_separation_J_per_m2": 0.445, "spacing_between_outer_planes_A": 3.208}, "largest_force_eV_per_A": 0.008, "structure_from_learned_potential": {"cell_A": [[-4.855, -8.409, 0.0], [11.328, -8.409, 0.0], [0.0, 0.0, 31.272]], "symbols": ["Mo", "S", "Se", "Mo", "S", "Se", "Mo", "S", "Se", "Mo", "S", "Se", "Mo", "S", "Se", "Mo", "S", "Se", "Mo", "S", "Se", "Mo", "S", "Se", "Mo", "S", "Se", "Mo", "S", "Se", "Mo", "S", "Se", "Mo", "S", "Se", "Mo", "S", "Se", "Mo", "S", "Se", "Mo", "S", "Se", "Ti", "Ti", "Ti", "Ti", "Ti", "Ti", "Ti", "Ti", "Ti", "Ti", "Ti", "Ti", "Ti", "Ti", "C", "C", "C", "C", "C", "C", "C", "C", "C", "C", "C", "C", "C", "C", "Ti", "Ti", "Ti", "Ti", "Ti", "Ti", "Ti", "Ti", "Ti", "Ti", "Ti", "Ti", "Ti", "Ti", "C", "C", "C", "C", "C", "C", "C", "C", "C", "C", "C", "C", "C", "C", "Ti", "Ti", "Ti", "Ti", "Ti", "Ti", "Ti", "Ti", "Ti", "Ti", "Ti", "Ti", "Ti", "Ti", "C", "C", "C", "C", "C", "C", "C", "C", "C", "C", "C", "C", "C", "C", "Ti", "Ti", "Ti", "Ti", "Ti", "Ti", "Ti", "Ti", "Ti", "Ti", "Ti", "Ti", "Ti", "Ti", "C", "C", "C", "C", "C", "C", "C", "C", "C", "C", "C", "C", "C", "C", "Ti", "Ti", "Ti", "Ti", "Ti", "Ti", "Ti", "Ti", "Ti", "Ti", "Ti", "Ti", "Ti", "Ti", "C", "C", "C", "C", "C", "C", "C", "C", "C", "C", "C", "C", "C", "C", "Ti", "Ti", "Ti", "Ti", "Ti", "Ti", "Ti", "Ti", "Ti", "Ti", "Ti", "Ti", "Ti", "Ti", "C", "C", "C", "C", "C", "C", "C", "C", "C", "C", "C", "C", "C", "C"], "positions_A": [[7.972, -23.638, 22.742], [7.976, -21.768, 24.262], [7.988, -21.782, 21.054], [6.35, -20.863, 22.712], [6.308, -18.982, 24.226], [6.352, -19.015, 21.006], [4.714, -18.064, 22.648], [4.709, -16.185, 24.179], [4.735, -16.201, 20.974], [12.818, -26.448, 22.613], [12.842, -24.59, 24.173], [12.808, -24.557, 20.968], [11.217, -23.624, 22.679], [11.251, -21.765, 24.219], [11.214, -21.741, 21.012], [9.602, -20.837, 22.721], [9.582, -18.976, 24.259], [9.579, -18.966, 21.046], [7.952, -18.063, 22.718], [7.93, -16.183, 24.241], [7.977, -16.215, 21.04], [6.342, -15.257, 22.666], [6.339, -13.366, 24.168], [6.384, -13.412, 20.951], [14.445, -23.642, 22.634], [14.476, -21.771, 24.161], [14.457, -21.768, 20.945], [12.851, -20.821, 22.657], [12.857, -18.974, 24.215], [12.803, -18.923, 20.996], [11.203, -18.037, 22.727], [11.202, -16.176, 24.272], [11.201, -16.166, 21.077], [9.575, -15.256, 22.734], [9.558, -13.365, 24.231], [9.62, -13.422, 21.022], [7.97, -12.452, 22.643], [7.941, -10.574, 24.162], [7.964, -10.592, 20.933], [16.078, -20.838, 22.608], [16.077, -18.98, 24.155], [16.04, -18.946, 20.926], [14.447, -18.02, 22.66], [14.474, -16.174, 24.229], [14.424, -16.123, 21.03], [-1.729, -9.01, 17.674], [-1.155, -6.001, 17.678], [-0.572, -2.996, 17.679], [0.008, 0.005, 17.674], [1.392, -9.618, 17.678], [1.969, -6.609, 17.678], [2.544, -3.604, 17.676], [3.921, -13.215, 17.682], [4.515, -10.217, 17.693], [5.092, -7.215, 17.673], [5.658, -4.21, 17.675], [7.046, -13.808, 17.683], [7.636, -10.81, 17.692], [8.215, -7.81, 17.674], [9.485, -9.6, 17.745], [5.201, -15.002, 17.746], [5.778, -12.007, 17.748], [6.361, -9.016, 17.744], [1.278, -1.79, 17.746], [-2.999, -7.188, 17.745], [8.895, -12.597, 17.746], [3.798, -5.415, 17.744], [-0.458, -10.817, 17.747], [0.122, -7.809, 17.744], [0.678, -4.797, 17.744], [6.925, -6.01, 17.745], [2.66, -11.42, 17.749], [3.239, -8.424, 17.742], [1.272, -1.802, 15.6], [-3.006, -7.208, 15.6], [8.901, -12.614, 15.6], [9.479, -9.61, 15.6], [-0.462, -10.812, 15.6], [0.116, -7.808, 15.6], [0.694, -4.805, 15.6], [6.936, -6.006, 15.6], [2.659, -11.412, 15.6], [3.237, -8.409, 15.6], [3.815, -5.406, 15.6], [5.202, -15.016, 15.6], [5.78, -12.013, 15.6], [6.358, -9.01, 15.6], [7.629, -10.812, 15.619], [8.207, -7.808, 15.619], [3.93, -13.214, 15.619], [4.508, -10.211, 15.619], [-0.578, -3.003, 15.619], [11.328, -8.409, 15.619], [7.051, -13.815, 15.619], [1.965, -6.607, 15.619], [2.543, -3.604, 15.619], [-1.734, -9.01, 15.619], [-1.156, -6.006, 15.619], [5.086, -7.208, 15.619], [5.664, -4.204, 15.619], [1.387, -9.61, 15.619], [-0.578, -3.003, 13.458], [-4.855, -8.409, 13.458], [7.051, -13.815, 13.458], [7.629, -10.812, 13.458], [2.543, -3.604, 13.458], [-1.734, -9.01, 13.458], [-1.156, -6.006, 13.458], [5.086, -7.208, 13.458], [5.664, -4.204, 13.458], [1.387, -9.61, 13.458], [1.965, -6.607, 13.458], [8.207, -7.808, 13.458], [3.93, -13.214, 13.458], [4.508, -10.211, 13.458], [5.78, -12.013, 13.461], [6.358, -9.01, 13.461], [6.936, -6.006, 13.461], [2.659, -11.412, 13.461], [8.901, -12.614, 13.461], [9.479, -9.61, 13.461], [5.202, -15.016, 13.461], [0.116, -7.808, 13.461], [0.694, -4.805, 13.461], [1.272, -1.802, 13.461], [-3.006, -7.208, 13.461], [3.237, -8.409, 13.461], [3.815, -5.406, 13.461], [-0.462, -10.812, 13.461], [8.901, -12.614, 11.305], [9.479, -9.61, 11.305], [5.202, -15.016, 11.305], [5.78, -12.013, 11.305], [0.694, -4.805, 11.305], [1.272, -1.802, 11.305], [-3.006, -7.208, 11.305], [3.237, -8.409, 11.305], [3.815, -5.406, 11.305], [-0.462, -10.812, 11.305], [0.116, -7.808, 11.305], [6.358, -9.01, 11.305], [6.936, -6.006, 11.305], [2.659, -11.412, 11.305], [3.93, -13.214, 11.302], [4.508, -10.211, 11.302], [5.086, -7.208, 11.302], [5.664, -4.204, 11.302], [7.051, -13.815, 11.302], [7.629, -10.812, 11.302], [8.207, -7.808, 11.302], [-1.734, -9.01, 11.302], [-1.156, -6.006, 11.302], [-0.578, -3.003, 11.302], [11.328, -8.409, 11.302], [1.387, -9.61, 11.302], [1.965, -6.607, 11.302], [2.543, -3.604, 11.302], [7.051, -13.815, 9.167], [7.629, -10.812, 9.167], [8.207, -7.808, 9.167], [3.93, -13.214, 9.167], [-1.156, -6.006, 9.167], [-0.578, -3.003, 9.167], [11.328, -8.409, 9.167], [1.387, -9.61, 9.167], [1.965, -6.607, 9.167], [2.543, -3.604, 9.167], [-1.734, -9.01, 9.167], [4.508, -10.211, 9.167], [5.086, -7.208, 9.167], [5.664, -4.204, 9.167], [6.936, -6.006, 9.154], [2.659, -11.412, 9.154], [3.237, -8.409, 9.154], [3.815, -5.406, 9.154], [5.202, -15.016, 9.154], [5.78, -12.013, 9.154], [6.358, -9.01, 9.154], [1.272, -1.802, 9.154], [-3.006, -7.208, 9.154], [8.901, -12.614, 9.154], [9.479, -9.61, 9.154], [-0.462, -10.812, 9.154], [0.116, -7.808, 9.154], [0.694, -4.805, 9.154], [5.202, -15.016, 7.093], [5.78, -12.013, 7.093], [6.358, -9.01, 7.093], [6.936, -6.006, 7.093], [-3.006, -7.208, 7.093], [8.901, -12.614, 7.093], [9.479, -9.61, 7.093], [-0.462, -10.812, 7.093], [0.116, -7.808, 7.093], [0.694, -4.805, 7.093], [1.272, -1.802, 7.093], [2.659, -11.412, 7.093], [3.237, -8.409, 7.093], [3.815, -5.406, 7.093], [5.086, -7.208, 7.0], [5.664, -4.204, 7.0], [1.387, -9.61, 7.0], [1.965, -6.607, 7.0], [8.207, -7.808, 7.0], [3.93, -13.214, 7.0], [4.508, -10.211, 7.0], [-0.578, -3.003, 7.0], [11.328, -8.409, 7.0], [7.051, -13.815, 7.0], [7.629, -10.812, 7.0], [2.543, -3.604, 7.0], [-1.734, -9.01, 7.0], [-1.156, -6.006, 7.0]]}, "structure_after_dft": {"cell_A": [[-4.855, -8.409, 0.0], [11.328, -8.409, 0.0], [0.0, 0.0, 31.272]], "symbols": ["Mo", "S", "Se", "Mo", "S", "Se", "Mo", "S", "Se", "Mo", "S", "Se", "Mo", "S", "Se", "Mo", "S", "Se", "Mo", "S", "Se", "Mo", "S", "Se", "Mo", "S", "Se", "Mo", "S", "Se", "Mo", "S", "Se", "Mo", "S", "Se", "Mo", "S", "Se", "Mo", "S", "Se", "Mo", "S", "Se", "Ti", "Ti", "Ti", "Ti", "Ti", "Ti", "Ti", "Ti", "Ti", "Ti", "Ti", "Ti", "Ti", "Ti", "C", "C", "C", "C", "C", "C", "C", "C", "C", "C", "C", "C", "C", "C", "Ti", "Ti", "Ti", "Ti", "Ti", "Ti", "Ti", "Ti", "Ti", "Ti", "Ti", "Ti", "Ti", "Ti", "C", "C", "C", "C", "C", "C", "C", "C", "C", "C", "C", "C", "C", "C", "Ti", "Ti", "Ti", "Ti", "Ti", "Ti", "Ti", "Ti", "Ti", "Ti", "Ti", "Ti", "Ti", "Ti", "C", "C", "C", "C", "C", "C", "C", "C", "C", "C", "C", "C", "C", "C", "Ti", "Ti", "Ti", "Ti", "Ti", "Ti", "Ti", "Ti", "Ti", "Ti", "Ti", "Ti", "Ti", "Ti", "C", "C", "C", "C", "C", "C", "C", "C", "C", "C", "C", "C", "C", "C", "Ti", "Ti", "Ti", "Ti", "Ti", "Ti", "Ti", "Ti", "Ti", "Ti", "Ti", "Ti", "Ti", "Ti", "C", "C", "C", "C", "C", "C", "C", "C", "C", "C", "C", "C", "C", "C", "Ti", "Ti", "Ti", "Ti", "Ti", "Ti", "Ti", "Ti", "Ti", "Ti", "Ti", "Ti", "Ti", "Ti", "C", "C", "C", "C", "C", "C", "C", "C", "C", "C", "C", "C", "C", "C"], "positions_A": [[7.97, -23.64, 22.695], [7.977, -21.763, 24.2], [7.991, -21.788, 20.992], [6.351, -20.86, 22.654], [6.304, -18.976, 24.152], [6.353, -19.018, 20.929], [4.714, -18.056, 22.58], [4.709, -16.178, 24.102], [4.73, -16.192, 20.888], [12.821, -26.438, 22.552], [12.849, -24.582, 24.103], [12.799, -24.544, 20.89], [11.218, -23.621, 22.627], [11.26, -21.759, 24.154], [11.215, -21.738, 20.944], [9.604, -20.834, 22.668], [9.578, -18.972, 24.192], [9.583, -18.969, 20.976], [7.949, -18.059, 22.656], [7.924, -16.179, 24.169], [7.978, -16.212, 20.96], [6.341, -15.251, 22.598], [6.347, -13.364, 24.091], [6.392, -13.404, 20.868], [14.447, -23.635, 22.568], [14.487, -21.766, 24.086], [14.464, -21.756, 20.867], [12.857, -20.816, 22.597], [12.86, -18.972, 24.15], [12.805, -18.915, 20.928], [11.203, -18.035, 22.675], [11.197, -16.174, 24.212], [11.201, -16.169, 21.008], [9.574, -15.254, 22.676], [9.56, -13.362, 24.16], [9.628, -13.424, 20.943], [7.976, -12.45, 22.577], [7.945, -10.57, 24.086], [7.963, -10.585, 20.859], [16.087, -20.833, 22.543], [16.086, -18.977, 24.084], [16.041, -18.933, 20.858], [14.45, -18.016, 22.609], [14.478, -16.17, 24.17], [14.418, -16.121, 20.964], [-1.732, -9.009, 17.666], [-1.16, -5.995, 17.675], [-0.572, -2.992, 17.679], [0.005, 0.006, 17.665], [1.389, -9.623, 17.68], [1.97, -6.61, 17.667], [2.54, -3.601, 17.665], [3.912, -13.217, 17.682], [4.513, -10.221, 17.694], [5.096, -7.218, 17.668], [5.651, -4.212, 17.67], [7.038, -13.805, 17.685], [7.638, -10.808, 17.694], [8.216, -7.811, 17.668], [9.49, -9.601, 17.758], [5.203, -15.011, 17.757], [5.774, -12.012, 17.766], [6.364, -9.016, 17.76], [1.282, -1.792, 17.755], [-2.998, -7.196, 17.757], [8.897, -12.599, 17.763], [3.803, -5.415, 17.755], [-0.461, -10.82, 17.757], [0.121, -7.809, 17.758], [0.686, -4.796, 17.758], [6.928, -6.017, 17.756], [2.653, -11.426, 17.762], [3.239, -8.423, 17.76], [1.272, -1.802, 15.594], [-3.006, -7.208, 15.594], [8.901, -12.614, 15.594], [9.479, -9.61, 15.594], [-0.462, -10.812, 15.594], [0.116, -7.808, 15.594], [0.694, -4.805, 15.594], [6.936, -6.006, 15.594], [2.659, -11.412, 15.594], [3.237, -8.409, 15.594], [3.815, -5.406, 15.594], [5.202, -15.016, 15.594], [5.78, -12.013, 15.594], [6.358, -9.01, 15.594], [7.629, -10.812, 15.621], [8.207, -7.808, 15.621], [3.93, -13.214, 15.621], [4.508, -10.211, 15.621], [-0.578, -3.003, 15.621], [11.328, -8.409, 15.621], [7.051, -13.815, 15.621], [1.965, -6.607, 15.621], [2.543, -3.604, 15.621], [-1.734, -9.01, 15.621], [-1.156, -6.006, 15.621], [5.086, -7.208, 15.621], [5.664, -4.204, 15.621], [1.387, -9.61, 15.621], [-0.578, -3.003, 13.467], [-4.855, -8.409, 13.467], [7.051, -13.815, 13.467], [7.629, -10.812, 13.467], [2.543, -3.604, 13.467], [-1.734, -9.01, 13.467], [-1.156, -6.006, 13.467], [5.086, -7.208, 13.467], [5.664, -4.204, 13.467], [1.387, -9.61, 13.467], [1.965, -6.607, 13.467], [8.207, -7.808, 13.467], [3.93, -13.214, 13.467], [4.508, -10.211, 13.467], [5.78, -12.013, 13.478], [6.358, -9.01, 13.478], [6.936, -6.006, 13.478], [2.659, -11.412, 13.478], [8.901, -12.614, 13.478], [9.479, -9.61, 13.478], [5.202, -15.016, 13.478], [0.116, -7.808, 13.478], [0.694, -4.805, 13.478], [1.272, -1.802, 13.478], [-3.006, -7.208, 13.478], [3.237, -8.409, 13.478], [3.815, -5.406, 13.478], [-0.462, -10.812, 13.478], [8.901, -12.614, 11.333], [9.479, -9.61, 11.333], [5.202, -15.016, 11.333], [5.78, -12.013, 11.333], [0.694, -4.805, 11.333], [1.272, -1.802, 11.333], [-3.006, -7.208, 11.333], [3.237, -8.409, 11.333], [3.815, -5.406, 11.333], [-0.462, -10.812, 11.333], [0.116, -7.808, 11.333], [6.358, -9.01, 11.333], [6.936, -6.006, 11.333], [2.659, -11.412, 11.333], [3.93, -13.214, 11.321], [4.508, -10.211, 11.321], [5.086, -7.208, 11.321], [5.664, -4.204, 11.321], [7.051, -13.815, 11.321], [7.629, -10.812, 11.321], [8.207, -7.808, 11.321], [-1.734, -9.01, 11.321], [-1.156, -6.006, 11.321], [-0.578, -3.003, 11.321], [11.328, -8.409, 11.321], [1.387, -9.61, 11.321], [1.965, -6.607, 11.321], [2.543, -3.604, 11.321], [7.051, -13.815, 9.206], [7.629, -10.812, 9.206], [8.207, -7.808, 9.206], [3.93, -13.214, 9.206], [-1.156, -6.006, 9.206], [-0.578, -3.003, 9.206], [11.328, -8.409, 9.206], [1.387, -9.61, 9.206], [1.965, -6.607, 9.206], [2.543, -3.604, 9.206], [-1.734, -9.01, 9.206], [4.508, -10.211, 9.206], [5.086, -7.208, 9.206], [5.664, -4.204, 9.206], [6.936, -6.006, 9.18], [2.659, -11.412, 9.18], [3.237, -8.409, 9.18], [3.815, -5.406, 9.18], [5.202, -15.016, 9.18], [5.78, -12.013, 9.18], [6.358, -9.01, 9.18], [1.272, -1.802, 9.18], [-3.006, -7.208, 9.18], [8.901, -12.614, 9.18], [9.479, -9.61, 9.18], [-0.462, -10.812, 9.18], [0.116, -7.808, 9.18], [0.694, -4.805, 9.18], [5.202, -15.016, 7.131], [5.78, -12.013, 7.131], [6.358, -9.01, 7.131], [6.936, -6.006, 7.131], [-3.006, -7.208, 7.131], [8.901, -12.614, 7.131], [9.479, -9.61, 7.131], [-0.462, -10.812, 7.131], [0.116, -7.808, 7.131], [0.694, -4.805, 7.131], [1.272, -1.802, 7.131], [2.659, -11.412, 7.131], [3.237, -8.409, 7.131], [3.815, -5.406, 7.131], [5.086, -7.208, 7.031], [5.664, -4.204, 7.031], [1.387, -9.61, 7.031], [1.965, -6.607, 7.031], [8.207, -7.808, 7.031], [3.93, -13.214, 7.031], [4.508, -10.211, 7.031], [-0.578, -3.003, 7.031], [11.328, -8.409, 7.031], [7.051, -13.815, 7.031], [7.629, -10.812, 7.031], [2.543, -3.604, 7.031], [-1.734, -9.01, 7.031], [-1.156, -6.006, 7.031]]}}], "notes_on_the_results": {"notes": ["the sheet is polar, so its ionisation energy and affinity are those of the side that faces the contact; on the free sheet's far side the vacuum level differs from that side's by +0.74 eV, in r²SCAN"]}, "run_times": ["starting structure from the learned potential PET-MAD, 2 runs (185 to 213 atoms): 75 to 87 s each on 16 vCPUs (AMD EPYC).", "r²SCAN+rVV10 relaxation in our DFT code, 2 runs (185 to 213 atoms): 1,090 to 1,227 s each on 60 vCPUs (AMD EPYC).", "r²SCAN+rVV10 single point in our DFT code, 2 runs (185 to 213 atoms): 363 to 388 s each on 60 vCPUs (AMD EPYC).", "r²SCAN+rVV10 single points on the whole and its two parts in our DFT code, 2 runs (185 to 213 atoms): 323 to 346 s each on 60 vCPUs (AMD EPYC)."]}